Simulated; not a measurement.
{"series": "Mg on Mo's site in different crystals", "what_changes": "the host, in order of its band gap", "about": "These values are gathered from the members' own records, and the series may have further members that aren't given here. A pair of members is compared in the methods that have both. The methods disagree on it if two put it in opposite orders, each by more than any stated margin, and it's otherwise too close to tell if one is within that margin. Signs are counted likewise. A percentage is null where the mean size is within the margin. Agreement between methods doesn't show that they're right.", "quantities": [{"quantity": "the acceptor level, at which it turns negative, in eV above the valence-band top", "methods_and_checks": ["Each member is one guest atom in a supercell at one k-point, corrected for the cell's size, and usually by a larger cell in r²SCAN, which in narrow gaps has four. With VASP its structures were searched for in PBEsol and relaxed in r²SCAN, with rVV10 where that is named. The hybrids HSE06 and DD-RSH-CAM, in our DFT code, start mainly from those and from each other's, and r²SCAN's levels are set against HSE06's band edges, so the three aren't independent. Spin–orbit coupling is left out. Where an element has several sites, members may be on different ones. A value that isn't settled is left out, and the members' own records have further doubts. On 104 measured levels r²SCAN was 14% of the gap off on average, which passed our mark. It missed on 3d metals on a site and in Ge. On 105 measured levels HSE06 was 13% of the gap off on average, which passed our mark. It missed on 3d metals on a site, on interstitials and in Ge. On 98 measured levels DD-RSH-CAM was 16% of the gap off on average, which passed our mark. It missed on 3d metals on a site, on interstitials, in Ge, on single acceptors, on interstitial hydrogen and on 3d metals. The tests of the method as it's run here weren't blind: the calculation, and our rules for which values count, were refined after results on those cases had been seen, though nothing was fitted to them. In earlier blind tests against measurement, all three passed our mark on hydrogen and missed it on single donors, and r²SCAN passed it on 3d metals and missed it on single acceptors. A level in the gap is never negative, so the tally of signs says nothing here."], "members": [{"member": "MoTe2 (P6_3/mmc)", "note": "It isn't settled in HSE06 and DD-RSH-CAM.", "r²SCAN+rVV10": 0.36}, {"member": "MoSe2 (P6_3/mmc)", "r²SCAN+rVV10": 0.34, "HSE06": 0.23, "DD-RSH-CAM": 0.23}, {"member": "MoS2 (P6_3/mmc)", "r²SCAN+rVV10": 0.31, "HSE06": 0.13, "DD-RSH-CAM": 0.16}, {"member": "MoS2 (R3m)", "r²SCAN+rVV10": 0.27, "HSE06": 0.08, "DD-RSH-CAM": 0.11}], "agreement": {"margin": 0.05, "all methods": {"on_each_member's_sign": {"agree": 3, "disagree": 0}, "on_each_pair's_order": {"agree": 1, "disagree": 0, "too_close_to_tell": 2}}, "HSE06 against r²SCAN+rVV10": {"on_each_member's_sign": {"agree": 3, "disagree": 0}, "on_each_pair's_order": {"agree": 1, "disagree": 0, "too_close_to_tell": 2}, "mean_difference": -0.16, "mean_absolute_difference_as_percent_of_the_mean_size": 52.2, "mean_absolute_difference_in_changes_between_members_as_percent_of_their_mean_size": null}, "DD-RSH-CAM against r²SCAN+rVV10": {"on_each_member's_sign": {"agree": 3, "disagree": 0}, "on_each_pair's_order": {"agree": 1, "disagree": 0, "too_close_to_tell": 2}, "mean_difference": -0.14, "mean_absolute_difference_as_percent_of_the_mean_size": 45.7, "mean_absolute_difference_in_changes_between_members_as_percent_of_their_mean_size": null}}}, {"quantity": "formation energy from the elements at 0 K, with the Fermi level in mid-gap, in eV", "methods_and_checks": ["The guest comes from its element at 0 K, and any atom that it replaces returns to its own, so no compound limits their chemical potentials. The Fermi level is in the middle of HSE06's gap, and each method has its own lowest charge there. The elements have r²SCAN's structures and magnetic orders in each method, but for weak moments and moves worth under 0.05 eV, and any change that r²SCAN found in a larger supercell is added in each. Unless it's noted otherwise, the r²SCAN and rev-vdW-DF2 values are VASP's, shifted by our DFT code's difference from it on single points in r²SCAN. The HSE06 value comes from the same code and supercells as its levels, with no dispersion forces. The rev-vdW-DF2 value comes from single points in VASP on r²SCAN's structures and spins, at each charge within 0.5 eV of the lowest in r²SCAN. HSE06's and rev-vdW-DF2's formation energies haven't been checked against measurements."], "members": [{"member": "MoTe2 (P6_3/mmc)", "r²SCAN+rVV10": 1.78, "rev-vdW-DF2": 1.69}, {"member": "MoSe2 (P6_3/mmc)", "note": "HSE06's value rests on elemental Mo, and a hybrid is poorly suited to a metal with partly filled d bands.", "r²SCAN+rVV10": 2.43, "HSE06": 2.63, "rev-vdW-DF2": 2.54}, {"member": "MoS2 (P6_3/mmc)", "note": "The charge in mid-gap is −1 in r²SCAN+rVV10, −2 in HSE06, −2 in rev-vdW-DF2. HSE06's value rests on elemental Mo, and a hybrid is poorly suited to a metal with partly filled d bands.", "r²SCAN+rVV10": 3.06, "HSE06": 3.31, "rev-vdW-DF2": 2.98}, {"member": "MoS2 (R3m)", "note": "The charge in mid-gap is −1 in r²SCAN+rVV10, −2 in HSE06, −2 in rev-vdW-DF2. HSE06's value rests on elemental Mo, and a hybrid is poorly suited to a metal with partly filled d bands.", "r²SCAN+rVV10": 3.09, "HSE06": 3.29, "rev-vdW-DF2": 3.03}], "agreement": {"margin": 0.1, "all methods": {"on_each_member's_sign": {"agree": 4, "disagree": 0}, "on_each_pair's_order": {"agree": 5, "disagree": 0, "too_close_to_tell": 1}}, "rev-vdW-DF2 against r²SCAN+rVV10": {"on_each_member's_sign": {"agree": 4, "disagree": 0}, "on_each_pair's_order": {"agree": 5, "disagree": 0, "too_close_to_tell": 1}, "mean_difference": -0.03, "mean_absolute_difference_as_percent_of_the_mean_size": 3.3, "mean_absolute_difference_in_changes_between_members_as_percent_of_their_mean_size": 13.6}, "HSE06 against r²SCAN+rVV10": {"on_each_member's_sign": {"agree": 3, "disagree": 0}, "on_each_pair's_order": {"agree": 2, "disagree": 0, "too_close_to_tell": 1}, "mean_difference": 0.217, "mean_absolute_difference_as_percent_of_the_mean_size": 7.6, "mean_absolute_difference_in_changes_between_members_as_percent_of_their_mean_size": 7.6}}}]}